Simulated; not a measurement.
{"formula": "CsSeO3F", "space_group": "P2_1/c", "property": "refractive index and optical absorption", "method": {"name": "r²SCAN by independent particles, moved to HSE06's gap, without excitons, local fields, phonons or spin–orbit coupling", "program": "dft", "known_error": "In our tests on 54 crystals with direct gaps over 1.2 eV, it missed the refractive index measured below the gap by 3% on average, while Abbe numbers were about a quarter too high, and absorption near the edge was often only half the measured."}, "notes": ["The remaining notes are on the crystal's structure and ground state.", "The gap in r²SCAN is typically 20 to 30% too narrow, by our tests."], "structure": {"cell": {"a": 8.311, "b": 8.055, "c": 8.336, "beta": 120.49}, "sites": [["Cs", "4e", 0.2393, 0.0999, 0.4912], ["Se", "4e", 0.2347, 0.5798, 0.5035], ["O", "4e", 0.0784, 0.7047, 0.4936], ["O", "4e", 0.173, 0.0277, 0.818], ["O", "4e", 0.3583, 0.0198, 0.1962], ["F", "4e", 0.4006, 0.7199, 0.506]], "relaxed_in": "r²SCAN", "starting_structure": "a guess, made by putting other elements into another crystal's structure, and relaxing or resizing it with learned potentials"}, "values": {"refractive_index_at_long_wavelengths": 1.59, "electronic_permittivity": 2.52, "refractive_index_at_589_nm": 1.6, "refractive_index_at_589_nm_by_polarisation": {"along a": 1.58, "along b": 1.6, "perpendicular to the ab plane": 1.63}, "birefringence_at_long_wavelengths": 0.041, "birefringence_at_589_nm": 0.044, "abbe_number": 56, "onset_of_direct_absorption_at_1_per_μm_eV": 6.45, "onset_above_band_gap_eV": 0.64, "onset_of_direct_absorption_at_10_per_μm_eV": 7.1, "direct_absorption_at_589_nm_per_μm": 0, "efficiency_of_an_ideal_solar_cell_0.5_μm_thick_by_direct_absorption_percent": 0.0}, "ground_state": {"method": "r²SCAN", "program": "dft", "energy_above_hull_meV_per_atom": 0, "magnetic_order": "none"}, "notes_on_the_results": {"notes": ["Every transition is moved up by 1.31 eV, which makes the least direct gap 5.81 eV, as in HSE06. That is also its band gap.", "The transition across r²SCAN's least direct gap, at Γ, is forbidden or nearly so: its Kane energy 2|p|²/m is under 0.01 eV. The first transition at that point whose mean Kane energy is 1 eV or more lies 1.08 eV higher.", "Direct absorption that is under 1 per μm, but can still matter in a thick piece, begins at the least direct gap of 5.81 eV.", "Some polarisation reaches 1 per μm at 6.34 eV, and at 6.58 eV all of them do, a spread of 0.23 eV. The first polarisation lies nearly perpendicular to the ab plane and the last at 8° from a, 73° apart.", "Up to 13 eV, the mean ε₂, smoothed by 0.1 eV, has peaks of 2.6 at 7.8 eV, 6.5 at 8.9 eV and 2.6 at 11.4 eV.", "The onsets share the error of HSE06's gap. In our tests on crystals other than halides to which it gave 4 to 6 eV, HSE06 missed 14 measured band gaps by 0.4 eV on average, nearly always too narrow, and 28 edges of absorption by as much, either way."]}, "run_times": {"this_property": ["HSE06 single point with band energies (24 atoms, 20 k-points, bands at 6 k-points): 47 s on 16 vCPUs (Intel Xeon).", "r²SCAN single point with independent-particle optics (24 atoms, 32 k-points, 8-point k-mesh for the optics, 193 bands, k·p interpolation between the k-points): 79 s on 4 vCPUs (Intel Xeon).", "r²SCAN single point with independent-particle optics (24 atoms, 32 k-points, 1 k-point for the optics, 49 empty bands): 43 s on 4 vCPUs (Intel Xeon).", "Together these used 21 vCPU-minutes."]}}